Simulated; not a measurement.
{"formula": "Ba4BiPBr2", "space_group": "P2/m", "property": "relaxed structure and formation energy", "method": {"name": "r²SCAN+rVV10", "program": "dft"}, "notes": ["A learned potential took the relaxation's first steps, and DFT finished it. No distortion of lower symmetry was looked for, except any that an order of spins or orbitals brings, so the crystal may be unstable against one.", "The values with spin–orbit coupling rest on a further run, with no atom moved. All the others leave it out.", "The hull is built from a list of measured and predicted phases of these elements, in the same method. Most of those were relaxed by a learned potential and then loosely by DFT, which in a few left the potential's cell as it was.", "Without spin–orbit coupling, which lowers free atoms of Tl, Pb, Bi and Po, the cohesive energy is too high.", "A label such as Ba1 counts that element's sites, in the structure's order.", "Our list of phases has no other structure of this formula, so none was compared.", "Its two gaps alone don't show whether spin–orbit coupling has inverted the bands.", "Without spin–orbit coupling, the gap in r²SCAN+rVV10 of a compound of Pb, Bi or Po can be far wider than the real one, as it is in PbTe and Bi₂Te₃.", "With spin–orbit coupling a gap in r²SCAN+rVV10 is usually too narrow, unless the bands are inverted, so it needn't be nearer the real one than the gap without."], "structure": {"cell": {"a": 8.249, "b": 4.857, "c": 8.448, "beta": 110.02}, "sites": [["Ba", "2m", 0.223, 0, 0.7282], ["Ba", "2n", 0.2291, 0.5, 0.2596], ["Bi", "1a", 0, 0, 0], ["P", "1f", 0, 0.5, 0.5], ["Br", "1e", 0.5, 0.5, 0], ["Br", "1g", 0.5, 0, 0.5]], "relaxed_in": "r²SCAN+rVV10", "before_relaxation": {"source": "a calculated one from the Alexandria database", "space_group": "P2/m", "cell": {"a": 8.5, "b": 4.893, "c": 8.529, "beta": 109.63}, "sites": [["Ba", "2m", 0.218, 0, 0.7259], ["Ba", "2n", 0.2246, 0.5, 0.2597], ["Bi", "1a", 0, 0, 0], ["P", "1f", 0, 0.5, 0.5], ["Br", "1e", 0.5, 0.5, 0], ["Br", "1g", 0.5, 0, 0.5]]}}, "values": {"formation_energy_eV_per_atom": -1.756, "energy_above_hull_meV_per_atom": 47, "cohesive_energy_eV_per_atom": 4.0, "band_gap_eV": 0.88, "gap_is_direct": true, "least_direct_gap_eV": 0.88, "density_g_per_cm3": 4.96, "volume_Å3_per_atom": 39.75, "magnetic_order": "none", "formation_energy_with_spin_orbit_eV_per_atom": -1.751, "band_gap_with_spin_orbit_eV": 0.6, "least_direct_gap_with_spin_orbit_eV": 0.6, "dimensions_of_bonding": 3, "is_polar": false, "nearest_neighbours_Å": {"Ba–P": 3.21, "Ba–Bi": 3.38, "Ba–Br": 3.45}, "neighbours": {"Ba1": "2 P at 3.25 Å, 1 Bi at 3.40 Å and 3 Br (1 at 3.46 and 2 at 3.58 Å)", "Ba2": "1 P at 3.21 Å, 2 Bi at 3.38 Å and 3 Br (2 at 3.45 and 1 at 3.63 Å) [BaPBr₃, with angles of 87, 89, 92 and 178°]", "Bi": "6 Ba (4 at 3.38 and 2 at 3.40 Å) [octahedron, angles 83 to 97°]", "P": "6 Ba (2 at 3.21 and 4 at 3.25 Å)", "Br1": "6 Ba (4 at 3.58 and 2 at 3.63 Å)", "Br2": "6 Ba (4 at 3.45 and 2 at 3.46 Å)"}, "lowest_mixture_of_other_formulas": [{"formula": "Ba2PBr", "space_group": "R-3m", "share_of_atoms": 0.5, "formation_energy_eV_per_atom": -1.852, "structure_is_by_analogy": true}, {"formula": "Ba5Bi3Br", "space_group": "P6_3/mcm", "share_of_atoms": 0.375, "formation_energy_eV_per_atom": -1.485, "structure_is_from": "our own calculations"}, {"formula": "BaBr2", "space_group": "Pnma", "share_of_atoms": 0.125, "formation_energy_eV_per_atom": -2.556, "structure_is_from": "the Materials Project"}], "energy_above_that_mixture_meV_per_atom": 47}, "notes_on_the_results": {"notes": ["Through its 2 P and 3 Br, Ba1 shares edges with 8 Ba, and corners with 9 Ba (Ba–P/Br–Ba 88 to 180°). Through its 1 P and 3 Br, Ba2 shares edges with 5 Ba, and corners with 10 Ba (Ba–P/Br–Ba 88 to 180°). That count leaves out Bi.", "The formation energy is relative to bcc Ba, rhombohedral Bi, black P (measured enthalpies usually start from red P or else from white P, which lies higher) and solid Br₂.", "No moments survive from a start with parallel spins.", "The band gap is direct, at Γ."], "on_the_method": {"known_error": "On compounds with a large volume per atom in our tests, it missed measured formation enthalpies by 0.06 eV per atom and volumes by 1.7% on average. Its competing phases and elements may have used any of our builds. Put on one zero, their energies agreed within 0.13 meV per atom in nine of ten, but about one magnetic run in fifty ended in another state."}}, "run_times": {"relaxation_and_ground_state": ["The learned potential PET-MAD, first guess at the structure, which DFT may not use (8 atoms): 8 s on 4 vCPUs (AMD EPYC).", "r²SCAN+rVV10 single point, 2 runs (8 atoms): 12 s (32 k-points, spin-polarised) and 12 s (36 k-points) on 4 vCPUs (Intel Xeon).", "r²SCAN+rVV10 relaxation, 2 runs (8 atoms): 7 s (120 k-points, 2 steps) and 11 s (54 k-points, 6 steps) on 16 vCPUs (Intel Xeon).", "r²SCAN+rVV10 single point with band energies (8 atoms, 80 k-points, bands at 146 k-points): 10 s on 16 vCPUs (Intel Xeon).", "r²SCAN+rVV10 single point with band energies (8 atoms, 80 k-points, bands at 17 k-points): 13 s on 4 vCPUs (Intel Xeon).", "r²SCAN+rVV10+SOC single point with band energies, 2 runs (8 atoms, 36 k-points): 12 s (with a search for the band edges over many further k-points) and 13 s (bands at 12 k-points) on 16 vCPUs (Intel Xeon).", "Together these used 17 vCPU-minutes."]}}